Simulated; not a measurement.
{"formula": "Y2TiO5", "space_group": "Pnma", "property": "elastic stiffness", "method": {"name": "r²SCAN, from the stresses under strains of about 1% with the atoms relaxed, at 0 K", "program": "dft", "known_error": "In our tests of r²SCAN on semiconductors and insulators without moments, the bulk modulus was typically 6% from the measured one (167 crystals), and the shear modulus 4%, mostly too high (57)."}, "notes": ["The constants are the independent ones, in Voigt's notation, with x along a and y in the plane of a and b.", "The first three moduli are a polycrystal's, as Hill's means of Reuss's and Voigt's bounds, and they give the sound speeds and the Debye temperature. The hydrostatic bulk modulus is a single crystal's, in the limit of zero pressure. The minimum conductivity is Cahill's estimate of what vibrations alone would carry in the same solid fully disordered, at high temperature, and isn't the crystal's.", "An elastically stable crystal can still have unstable vibrations.", "The remaining notes are on the crystal's structure and ground state.", "In a wide-gap oxide of Ti, V, Nb, Ta, Mo or W, the gap in r²SCAN is typically 0 to 15% below the measured edge of absorption, by our tests."], "values": {"bulk_modulus_GPa": 148, "shear_modulus_GPa": 71.5, "young_modulus_GPa": 185, "poisson_ratio": 0.29, "elastically_stable": true, "elastic_constants_GPa": {"C11": 214, "C12": 93.5, "C13": 99.5, "C22": 255, "C23": 121, "C33": 240, "C44": 102, "C55": 58.9, "C66": 71.8}, "density_g_per_cm3": 4.74, "hydrostatic_bulk_modulus_GPa": 147, "bulk_modulus_bounds_GPa": [147, 149], "shear_modulus_bounds_GPa": [70.1, 73.0], "universal_anisotropy_index": 0.22, "bulk_over_shear_modulus": 2.06, "young_moduli_along_x_y_z_GPa": [163, 183, 166], "linear_compressibilities_along_x_y_z_per_TPa": [2.9, 1.91, 2.01], "longitudinal_sound_speed_km_per_s": 7.16, "transverse_sound_speed_km_per_s": 3.89, "mean_sound_speed_km_per_s": 4.34, "debye_temperature_K": 544, "minimum_lattice_thermal_conductivity_W_per_m_K": 1.5}, "structure": {"cell": {"a": 10.342, "b": 3.687, "c": 11.242}, "sites": [["Y", "4c", 0.1157, 0.25, 0.2231], ["Y", "4c", 0.1362, 0.25, 0.5564], ["Ti", "4c", 0.1737, 0.25, 0.8809], ["O", "4c", 0.0065, 0.25, 0.8459], ["O", "4c", 0.2249, 0.25, 0.043], ["O", "4c", 0.2561, 0.25, 0.7299], ["O", "4c", 0.2652, 0.25, 0.3837], ["O", "4c", 0.4944, 0.25, 0.1052]], "relaxed_in": "r²SCAN", "starting_structure": "a calculated one from the Materials Project"}, "ground_state": {"method": "r²SCAN", "program": "dft", "energy_above_hull_meV_per_atom": 0, "magnetic_order": "none"}, "run_times": {"this_property": ["r²SCAN relaxation in a fixed cell for the elastic constants, 7 runs (32 atoms, 60 k-points): from 27 s (4 steps) to 70 s (7 steps) on 16 vCPUs (AMD EPYC), summing to 6.2 min."]}}